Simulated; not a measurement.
{"formula": "SnS2", "space_group": "P-3m1", "property": "Seebeck coefficient against doping and temperature", "of": {"carriers": "electrons"}, "method": {"name": "Boltzmann equation at a constant relaxation time, on HSE06's bands with spin–orbit coupling, as our own script fitted them to its levels and r²SCAN's", "program": "The DFT code and BoltzTraP2 26.3.1"}, "notes": ["BoltzTraP2 interpolated the bands from 525 k-points that symmetry leaves distinct, and misses further points near the edges by about 2 meV.", "Each mass is that of one parabolic band with as many electrons and the same conductivity or Seebeck coefficient.", "The values without an axis are for grains of all orientations side by side.", "While one sign of carrier conducts, the coefficient depends on how the relaxation time changes with energy, and not on its length. The second set of values has scattering in proportion to the density of states, which in doped crystals missed measurements by more, nearly always falling short, and sometimes had the wrong sign.", "The highest power factor is sought among the dopings of 10¹⁷ to 10²¹ per cm³ that give the coefficient the carriers' own sign, and leave the Fermi level within 0.5 eV of the gap.", "Doping only moves the Fermi level in the static crystal's bands, which is crude at 10²¹ per cm³. Phonon drag and polarons are left out, and whether the crystal can be so doped or so heated isn't calculated.", "The remaining notes are on the crystal's structure and ground state.", "The gap in r²SCAN+rVV10 is typically 20 to 30% too narrow, by our tests."], "caution": "Some of these results are doubtful; see the notes after them.", "values": {"net_doping_per_cm3": [1e+18, 1e+19, 1e+20, 1e+21], "seebeck_coefficient_microvolt_per_K": {"300 K": [-566, -369, -183, -51], "600 K": [-655, -457, -263, -95], "900 K": [-704, -506, -310, -128]}, "seebeck_coefficient_with_scattering_by_density_of_states_microvolt_per_K": {"300 K": [-509, -314, -137, -30], "600 K": [-607, -409, -218, -67], "900 K": [-661, -463, -268, -99]}, "seebeck_coefficient_by_axis_microvolt_per_K": {"a": {"300 K": [-569, -372, -186, -53], "600 K": [-660, -462, -268, -98], "900 K": [-709, -511, -314, -132]}, "c": {"300 K": [-545, -348, -161, -29], "600 K": [-623, -425, -230, -57], "900 K": [-664, -466, -269, -84]}}, "conductivity_over_relaxation_time_1e18_per_ohm_m_s": {"300 K": [0.062, 0.61, 6.0, 53], "600 K": [0.057, 0.57, 5.7, 51], "900 K": [0.054, 0.54, 5.4, 49]}, "conductivity_over_relaxation_time_by_axis_1e18_per_ohm_m_s": {"a": {"300 K": [0.078, 0.78, 7.7, 72], "600 K": [0.075, 0.75, 7.5, 71], "900 K": [0.072, 0.72, 7.2, 68]}, "c": {"300 K": [0.029, 0.28, 2.6, 15], "600 K": [0.022, 0.22, 2.0, 13], "900 K": [0.017, 0.17, 1.6, 12]}}, "fermi_level_above_the_conduction_band_bottom_eV": {"300 K": [-0.1, -0.04, 0.03, 0.19], "600 K": [-0.27, -0.15, -0.02, 0.18], "900 K": [-0.45, -0.27, -0.08, 0.16]}, "conductivity_mass_in_electron_masses": {"300 K": [0.46, 0.46, 0.47, 0.53], "600 K": [0.49, 0.49, 0.5, 0.55], "900 K": [0.52, 0.52, 0.53, 0.57]}, "seebeck_mass_in_electron_masses": {"300 K": [1.8, 1.8, 1.8, 1.7], "600 K": [1.8, 1.8, 1.8, 1.7], "900 K": [1.7, 1.7, 1.7, 1.6]}, "highest_power_factor_over_relaxation_time_1e10_W_per_m_K2_s": {"300 K": 21, "600 K": 53, "900 K": 84}, "doping_at_that_power_factor_per_cm3": {"300 K": 2e+20, "600 K": 4e+20, "900 K": 7e+20}, "seebeck_coefficient_at_that_power_factor_microvolt_per_K": {"300 K": -135, "600 K": -150, "900 K": -158}, "gap_of_these_bands_eV": 2.31}, "structure": {"cell": {"a": 3.661, "c": 5.965}, "sites": [["Sn", "1a", 0, 0, 0], ["S", "2d", "1/3", "2/3", 0.2455]], "relaxed_in": "r²SCAN+rVV10", "starting_structure": "a measured one from the Crystallography Open Database"}, "ground_state": {"method": "r²SCAN+rVV10", "program": "dft", "energy_above_hull_meV_per_atom": 0, "magnetic_order": "none"}, "notes_on_the_results": {"notes": ["The bands are r²SCAN's, corrected by a fit to HSE06's own levels at 85 k-points. Near the edges the fit misses a point that is left out of it by about 10 meV, on average.", "The bands have a gap of 2.31 eV, against a gap of 1.76 eV in r²SCAN with spin–orbit coupling.", "Within 0.3 eV of their bottom, the conduction bands have minima at a point near k = (0, 0.47, 0.32) (6 valleys). Here k is in the reciprocal axes of the conventional cell. Valleys with a barrier of under 15 meV between them count as one."], "on_the_method": {"known_error": "In our only tests with gaps over 1 eV in r²SCAN, on three oxides and TiCoSb, whose gaps reach 2.2 eV, it fell short of all 14 measured coefficients, typically by a third."}}, "run_times": {"this_property": ["r²SCAN single point, 2 runs (3 atoms): 3 s (196 k-points) and 4 s (700 k-points) on 4 vCPUs.", "r²SCAN single point with band energies, 3 runs (3 atoms, 196 k-points): from 3 s (bands at 32 k-points) to 5 s (bands at 127 k-points) on 4 vCPUs, summing to 11 s.", "r²SCAN+SOC single point with band energies, 5 runs (3 atoms, 196 k-points): from 8 s (bands at 17 k-points) to 15 s (bands at 153 k-points) on 4 vCPUs (AMD EPYC), summing to 52 s.", "r²SCAN+SOC single point with band energies (3 atoms, 196 k-points, bands at 212 k-points): 11 s on 16 vCPUs (AMD EPYC).", "Gaussian-process model of a hybrid's correction to the bands, 4 runs: 1 to 2 s each on 4 vCPUs (AMD EPYC), summing to 7 s.", "HSE06+SOC single point with band energies, 3 runs (3 atoms, 100 k-points, light settings): from 15 s (bands at 20 k-points) to 22 s (bands at 28 k-points) on 16 vCPUs (AMD EPYC), summing to 53 s.", "BoltzTraP2, band interpolation and Boltzmann transport (3 atoms, 6 bands, 525 irreducible k-points): 17 s on 4 vCPUs (AMD EPYC).", "BoltzTraP2, band interpolation and search for valleys (3 atoms, 6 bands, 525 irreducible k-points): 13 s on 4 vCPUs (AMD EPYC).", "Together these used 24 vCPU-minutes."]}}